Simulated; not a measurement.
{"formula": "Ga8BiAs7", "space_group": "F-43m", "property": "surface energy and band edges", "of": {"face": "(1 0 0)", "terminations": ["3 Ga (out of 4 Ga), with 4 As at 1.39 Å beneath it as cut", "Ga (out of 4 Ga), with BiAs3 at 1.43 Å, 4 Ga at 2.90 Å and 4 As at 4.31 Å beneath it as cut"]}, "method": {"name": "r²SCAN on a slab", "program": "dft"}, "notes": ["The cut shares one plane's atoms unevenly between the two sides, and a face that ends in a whole plane can have very different values.", "The cut breaks 9.1 Ga–As (2.45 to 2.49 Å) and 3.0 Ga–Bi (2.61 Å) bonds per nm², for the two new faces together.", "The slab's two sides differ, so its energy and stress are their means, and any pair of numbers is in the order of the terminations.", "The slab is bare and stoichiometric. A learned potential (PET-OMat) chose its cut.", "The values leave out spin–orbit coupling.", "The remaining notes are on the crystal's structure and ground state.", "Without spin–orbit coupling, the gap in r²SCAN of a compound of Pb, Bi or Po can be far wider than the real one, as it is in PbTe and Bi₂Te₃.", "With spin–orbit coupling a gap in r²SCAN is usually too narrow, so it needn't be nearer the real one than the gap without."], "caution": "Some of these results are doubtful; see the notes after them.", "structure": {"cell": {"a": 11.507}, "sites": [["Ga", "16e", 0.1312, 0.1312, 0.1312], ["Ga", "16e", 0.6246, 0.6246, 0.6246], ["Bi", "4a", 0, 0, 0], ["As", "4b", 0.5, 0.5, 0.5], ["As", "24g", 0.0001, 0.25, 0.25]], "relaxed_in": "r²SCAN", "starting_structure": "an ordered model of a disordered alloy, made by putting other elements into a structure from the Materials Project or the Crystallography Open Database and relaxing it with the learned potential PET-OMat", "slab": {"atoms": 48, "thickness_A": 17.3, "surface_cell": {"a": 8.14, "b": 8.14, "gamma": 90.0}}}, "values": {"mean_surface_energy_J_per_m2": null, "ionisation_energy_eV": null, "electron_affinity_eV": null}, "ground_state": {"method": "r²SCAN", "program": "dft", "energy_above_hull_meV_per_atom": 37, "magnetic_order": "none"}, "notes_on_the_results": {"notes": ["As cut, the slab seems to have an electric field inside, from a polar cut or from charge that passes between its sides, and it wasn't relaxed. Another termination of this face needn't have one. Such a field tilts a slab's levels, and makes its energy depend on its thickness. So its figures are unreliable, and none is given as a value."], "on_the_method": {"known_error": "None applies, since it gives no value."}}, "run_times": {"this_property": ["The learned potential PET-OMat, first guess at the structure, which DFT may not use (16 atoms): 13 s on 4 vCPUs (AMD EPYC).", "The learned potential PET-OMat, screening and relaxations of candidate slabs, 5 runs (at most 128 atoms): from 93 s (1 face) to 4.1 min (7 faces) on 16 vCPUs (AMD EPYC), summing to 12 min.", "r²SCAN single point, 35 runs: from 17 s (48 atoms, 4 k-points, cell with vacuum) to 8.8 min (96 atoms, 28 k-points, cell with vacuum) on 16 vCPUs (AMD EPYC), summing to 95 min.", "r²SCAN single point, 4 runs: from 47 s (16 atoms, 108 k-points) to 86 s (32 atoms, 40 k-points) on 4 vCPUs (AMD EPYC), summing to 4.0 min.", "r²SCAN single point, 3 runs (160 atoms, cell with vacuum): from 13 min (16 k-points) to 21 min (20 k-points) on 32 vCPUs (Intel Xeon), summing to 47 min.", "r²SCAN relaxation in a fixed cell, 6 runs (cell with vacuum): from 51 s (48 atoms, 6 k-points, 4 steps) to 9.3 min (160 atoms, 4 k-points, 9 steps) on 16 vCPUs (AMD EPYC), summing to 23 min.", "r²SCAN relaxation in a fixed cell (160 atoms, 12 k-points, cell with vacuum, 2 steps): 8.2 min on 32 vCPUs (AMD EPYC).", "r²SCAN single point with band energies, 2 runs (cell with vacuum): 3.1 min (80 atoms, 12 k-points, bands at 14 k-points) and 6.9 min (96 atoms, 8 k-points, bands at 17 k-points) on 16 vCPUs (AMD EPYC).", "r²SCAN single point with band energies (16 atoms, 4×4×4 k-mesh, bands at 1 k-point): 13 s on 4 vCPUs (AMD EPYC).", "r²SCAN single point with band energies (160 atoms, 20 k-points, bands at 14 k-points, cell with vacuum): 26 min on 32 vCPUs (Intel Xeon).", "HSE06 single point (16 atoms, 4×4×4 k-mesh): 36 s on 16 vCPUs (AMD EPYC).", "HSE06 single point with band energies (16 atoms, 4×4×4 k-mesh, bands at 2 k-points): 73 s on 16 vCPUs (AMD EPYC).", "HSE06 single point, 2 runs (cell with vacuum): 44 min (48 atoms, 4 k-points) and 89 min (64 atoms, 2 k-points) on 16 vCPUs (AMD EPYC).", "Together these used 117 vCPU-hours.", "These runs were for 10 cuts of its faces together."]}}